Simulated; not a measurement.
{"series": "Responses to fields and strains: GaN with 6 X on cation sites and 6 Ge on cation sites, in a cell of 48 formula units, stress-free", "what_changes": "the element X", "about": "These values are gathered from the members' own records, and the series may have further members that aren't given here. A pair of members is compared in the methods that have both. The methods disagree on it if two put it in opposite orders, each by more than any stated margin, and it's otherwise too close to tell if one is within that margin. Signs are counted likewise. A percentage is null where the mean size is within the margin. Agreement between methods doesn't show that they're right.", "quantities": [{"quantity": "the wurtzite phase's static permittivity along c", "methods_and_checks": ["DFT, for one domain at 0 K, from structures that the learned potential PET-MAD proposed. Each functional has its own relaxations. Against measurements, the static permittivity of stress-free cells in r²SCAN+rVV10 had errors of +0 to +1% (2 values) in GaN."], "members": [{"member": "Be", "r²SCAN+rVV10": 11.05, "r²SCAN": 11.15, "PBEsol": 11.71, "LDA": 11.22, "HSE06": 10.82}, {"member": "Mg", "r²SCAN+rVV10": 10.66, "r²SCAN": 10.75, "PBEsol": 11.41, "LDA": 10.93, "HSE06": 10.39}, {"member": "Ca", "r²SCAN+rVV10": 11.17, "r²SCAN": 11.27, "PBEsol": 11.95, "LDA": 11.46, "HSE06": 10.84}, {"member": "Sr", "note": "Its own record lists a doubt. In PBEsol the wurtzite phase's gap is under 0.6 eV, where a functional's error in the gap can weigh heavily on the responses.", "r²SCAN+rVV10": 11.89, "r²SCAN": 11.96, "PBEsol": 12.77, "LDA": 12.27, "HSE06": 11.4}, {"member": "Zn", "r²SCAN+rVV10": 11.12, "r²SCAN": 11.23, "PBEsol": 11.95, "LDA": 11.39, "HSE06": 10.78}], "agreement": {"margin": 0.05, "all methods": {"on_each_member's_sign": {"agree": 5, "disagree": 0}, "on_each_pair's_order": {"agree": 7, "disagree": 0, "too_close_to_tell": 3}}, "r²SCAN against r²SCAN+rVV10": {"on_each_member's_sign": {"agree": 5, "disagree": 0}, "on_each_pair's_order": {"agree": 9, "disagree": 0, "too_close_to_tell": 1}, "mean_difference": 0.094, "mean_absolute_difference_as_percent_of_the_mean_size": 0.8, "mean_absolute_difference_in_changes_between_members_as_percent_of_their_mean_size": 3.5}, "PBEsol against r²SCAN+rVV10": {"on_each_member's_sign": {"agree": 5, "disagree": 0}, "on_each_pair's_order": {"agree": 9, "disagree": 0, "too_close_to_tell": 1}, "mean_difference": 0.78, "mean_absolute_difference_as_percent_of_the_mean_size": 7.0, "mean_absolute_difference_in_changes_between_members_as_percent_of_their_mean_size": 20.2}, "LDA against r²SCAN+rVV10": {"on_each_member's_sign": {"agree": 5, "disagree": 0}, "on_each_pair's_order": {"agree": 9, "disagree": 0, "too_close_to_tell": 1}, "mean_difference": 0.276, "mean_absolute_difference_as_percent_of_the_mean_size": 2.5, "mean_absolute_difference_in_changes_between_members_as_percent_of_their_mean_size": 17.1}, "HSE06 against r²SCAN+rVV10": {"on_each_member's_sign": {"agree": 5, "disagree": 0}, "on_each_pair's_order": {"agree": 7, "disagree": 0, "too_close_to_tell": 3}, "mean_difference": -0.332, "mean_absolute_difference_as_percent_of_the_mean_size": 3.0, "mean_absolute_difference_in_changes_between_members_as_percent_of_their_mean_size": 22.9}}}, {"quantity": "the wurtzite phase's e33, in C/m²", "methods_and_checks": ["DFT, for one domain at 0 K, from structures that the learned potential PET-MAD proposed. Each functional has its own relaxations. This quantity wasn't checked against measurements in GaN."], "members": [{"member": "Be", "r²SCAN+rVV10": 0.63, "r²SCAN": 0.55, "PBEsol": 0.62, "LDA": 0.7, "HSE06": 0.59}, {"member": "Mg", "r²SCAN+rVV10": 0.86, "r²SCAN": 0.79, "PBEsol": 0.83, "LDA": 0.9, "HSE06": 0.83}, {"member": "Ca", "r²SCAN+rVV10": 0.88, "r²SCAN": 0.8, "PBEsol": 0.85, "LDA": 0.93, "HSE06": 0.83}, {"member": "Sr", "note": "Its own record lists a doubt. In PBEsol the wurtzite phase's gap is under 0.6 eV, where a functional's error in the gap can weigh heavily on the responses.", "r²SCAN+rVV10": 0.72, "r²SCAN": 0.63, "PBEsol": 0.72, "LDA": 0.8, "HSE06": 0.65}, {"member": "Zn", "r²SCAN+rVV10": 0.73, "r²SCAN": 0.65, "PBEsol": 0.69, "LDA": 0.76, "HSE06": 0.69}], "agreement": {"margin": 0.015, "all methods": {"on_each_member's_sign": {"agree": 5, "disagree": 0}, "on_each_pair's_order": {"agree": 8, "disagree": 1, "too_close_to_tell": 1}}, "r²SCAN against r²SCAN+rVV10": {"on_each_member's_sign": {"agree": 5, "disagree": 0}, "on_each_pair's_order": {"agree": 8, "disagree": 0, "too_close_to_tell": 2}, "mean_difference": -0.08, "mean_absolute_difference_as_percent_of_the_mean_size": 10.5, "mean_absolute_difference_in_changes_between_members_as_percent_of_their_mean_size": 6.3}, "PBEsol against r²SCAN+rVV10": {"on_each_member's_sign": {"agree": 5, "disagree": 0}, "on_each_pair's_order": {"agree": 9, "disagree": 0, "too_close_to_tell": 1}, "mean_difference": -0.022, "mean_absolute_difference_as_percent_of_the_mean_size": 2.9, "mean_absolute_difference_in_changes_between_members_as_percent_of_their_mean_size": 15.6}, "LDA against r²SCAN+rVV10": {"on_each_member's_sign": {"agree": 5, "disagree": 0}, "on_each_pair's_order": {"agree": 9, "disagree": 0, "too_close_to_tell": 1}, "mean_difference": 0.054, "mean_absolute_difference_as_percent_of_the_mean_size": 7.1, "mean_absolute_difference_in_changes_between_members_as_percent_of_their_mean_size": 20.3}, "HSE06 against r²SCAN+rVV10": {"on_each_member's_sign": {"agree": 5, "disagree": 0}, "on_each_pair's_order": {"agree": 8, "disagree": 0, "too_close_to_tell": 2}, "mean_difference": -0.046, "mean_absolute_difference_as_percent_of_the_mean_size": 6.0, "mean_absolute_difference_in_changes_between_members_as_percent_of_their_mean_size": 14.1}}}, {"quantity": "the wurtzite phase's d33 with its plane clamped, in pm/V", "methods_and_checks": ["DFT, for one domain at 0 K, from structures that the learned potential PET-MAD proposed. Each functional has its own relaxations. This quantity wasn't checked against measurements in GaN."], "members": [{"member": "Be", "r²SCAN+rVV10": 1.58, "r²SCAN": 1.4, "PBEsol": 1.66, "LDA": 1.74, "HSE06": 1.52}, {"member": "Mg", "r²SCAN+rVV10": 2.39, "r²SCAN": 2.23, "PBEsol": 2.45, "LDA": 2.49, "HSE06": 2.32}, {"member": "Ca", "r²SCAN+rVV10": 2.83, "r²SCAN": 2.63, "PBEsol": 2.91, "LDA": 2.98, "HSE06": 2.68}, {"member": "Sr", "note": "Its own record lists a doubt. In PBEsol the wurtzite phase's gap is under 0.6 eV, where a functional's error in the gap can weigh heavily on the responses.", "r²SCAN+rVV10": 2.42, "r²SCAN": 2.16, "PBEsol": 2.57, "LDA": 2.65, "HSE06": 2.17}, {"member": "Zn", "r²SCAN+rVV10": 1.9, "r²SCAN": 1.74, "PBEsol": 1.91, "LDA": 1.96, "HSE06": 1.83}], "agreement": {"margin": 0.05, "all methods": {"on_each_member's_sign": {"agree": 5, "disagree": 0}, "on_each_pair's_order": {"agree": 9, "disagree": 1}}, "r²SCAN against r²SCAN+rVV10": {"on_each_member's_sign": {"agree": 5, "disagree": 0}, "on_each_pair's_order": {"agree": 9, "disagree": 0, "too_close_to_tell": 1}, "mean_difference": -0.192, "mean_absolute_difference_as_percent_of_the_mean_size": 8.6, "mean_absolute_difference_in_changes_between_members_as_percent_of_their_mean_size": 7.9}, "PBEsol against r²SCAN+rVV10": {"on_each_member's_sign": {"agree": 5, "disagree": 0}, "on_each_pair's_order": {"agree": 9, "disagree": 0, "too_close_to_tell": 1}, "mean_difference": 0.076, "mean_absolute_difference_as_percent_of_the_mean_size": 3.4, "mean_absolute_difference_in_changes_between_members_as_percent_of_their_mean_size": 9.9}, "LDA against r²SCAN+rVV10": {"on_each_member's_sign": {"agree": 5, "disagree": 0}, "on_each_pair's_order": {"agree": 9, "disagree": 0, "too_close_to_tell": 1}, "mean_difference": 0.14, "mean_absolute_difference_as_percent_of_the_mean_size": 6.3, "mean_absolute_difference_in_changes_between_members_as_percent_of_their_mean_size": 13.2}, "HSE06 against r²SCAN+rVV10": {"on_each_member's_sign": {"agree": 5, "disagree": 0}, "on_each_pair's_order": {"agree": 9, "disagree": 0, "too_close_to_tell": 1}, "mean_difference": -0.12, "mean_absolute_difference_as_percent_of_the_mean_size": 5.4, "mean_absolute_difference_in_changes_between_members_as_percent_of_their_mean_size": 15.2}}}, {"quantity": "the wurtzite phase's thickness coupling kt², in %", "methods_and_checks": ["DFT, for one domain at 0 K, from structures that the learned potential PET-MAD proposed. Each functional has its own relaxations. This quantity wasn't checked against measurements in GaN."], "members": [{"member": "Be", "r²SCAN+rVV10": 1.0, "r²SCAN": 0.8, "PBEsol": 1.0, "LDA": 1.2, "HSE06": 0.9}, {"member": "Mg", "r²SCAN+rVV10": 2.1, "r²SCAN": 1.8, "PBEsol": 2.0, "LDA": 2.3, "HSE06": 2.1}, {"member": "Ca", "r²SCAN+rVV10": 2.4, "r²SCAN": 2.1, "PBEsol": 2.3, "LDA": 2.6, "HSE06": 2.3}, {"member": "Sr", "note": "Its own record lists a doubt. In PBEsol the wurtzite phase's gap is under 0.6 eV, where a functional's error in the gap can weigh heavily on the responses.", "r²SCAN+rVV10": 1.6, "r²SCAN": 1.3, "PBEsol": 1.6, "LDA": 1.9, "HSE06": 1.4}, {"member": "Zn", "r²SCAN+rVV10": 1.4, "r²SCAN": 1.1, "PBEsol": 1.2, "LDA": 1.5, "HSE06": 1.3}], "agreement": {"margin": 0.15, "all methods": {"on_each_member's_sign": {"agree": 5, "disagree": 0}, "on_each_pair's_order": {"agree": 9, "disagree": 0, "too_close_to_tell": 1}}, "r²SCAN against r²SCAN+rVV10": {"on_each_member's_sign": {"agree": 5, "disagree": 0}, "on_each_pair's_order": {"agree": 10, "disagree": 0}, "mean_difference": -0.28, "mean_absolute_difference_as_percent_of_the_mean_size": 16.5, "mean_absolute_difference_in_changes_between_members_as_percent_of_their_mean_size": 5.7}, "PBEsol against r²SCAN+rVV10": {"on_each_member's_sign": {"agree": 5, "disagree": 0}, "on_each_pair's_order": {"agree": 10, "disagree": 0}, "mean_difference": -0.08, "mean_absolute_difference_as_percent_of_the_mean_size": 4.7, "mean_absolute_difference_in_changes_between_members_as_percent_of_their_mean_size": 14.3}, "LDA against r²SCAN+rVV10": {"on_each_member's_sign": {"agree": 5, "disagree": 0}, "on_each_pair's_order": {"agree": 10, "disagree": 0}, "mean_difference": 0.2, "mean_absolute_difference_as_percent_of_the_mean_size": 11.8, "mean_absolute_difference_in_changes_between_members_as_percent_of_their_mean_size": 11.4}, "HSE06 against r²SCAN+rVV10": {"on_each_member's_sign": {"agree": 5, "disagree": 0}, "on_each_pair's_order": {"agree": 9, "disagree": 0, "too_close_to_tell": 1}, "mean_difference": -0.1, "mean_absolute_difference_as_percent_of_the_mean_size": 5.9, "mean_absolute_difference_in_changes_between_members_as_percent_of_their_mean_size": 11.4}}}, {"quantity": "the wurtzite phase's C33, in GPa", "methods_and_checks": ["DFT, for one domain at 0 K, from structures that the learned potential PET-MAD proposed. Each functional has its own relaxations. Against measurements, the stiffness of stress-free cells in r²SCAN+rVV10 had errors of −2 to +5% (5 values) in GaN."], "members": [{"member": "Be", "r²SCAN+rVV10": 396.0, "r²SCAN": 390.0, "PBEsol": 375.0, "LDA": 402.0, "HSE06": 391.0}, {"member": "Mg", "r²SCAN+rVV10": 360.0, "r²SCAN": 356.0, "PBEsol": 338.0, "LDA": 362.0, "HSE06": 358.0}, {"member": "Ca", "r²SCAN+rVV10": 309.0, "r²SCAN": 305.0, "PBEsol": 291.0, "LDA": 311.0, "HSE06": 310.0}, {"member": "Sr", "note": "Its own record lists a doubt. In PBEsol the wurtzite phase's gap is under 0.6 eV, where a functional's error in the gap can weigh heavily on the responses.", "r²SCAN+rVV10": 298.0, "r²SCAN": 293.0, "PBEsol": 281.0, "LDA": 301.0, "HSE06": 299.0}, {"member": "Zn", "r²SCAN+rVV10": 382.0, "r²SCAN": 377.0, "PBEsol": 362.0, "LDA": 389.0, "HSE06": 378.0}], "agreement": {"margin": 1.5, "all methods": {"on_each_member's_sign": {"agree": 5, "disagree": 0}, "on_each_pair's_order": {"agree": 10, "disagree": 0}}, "r²SCAN against r²SCAN+rVV10": {"on_each_member's_sign": {"agree": 5, "disagree": 0}, "on_each_pair's_order": {"agree": 10, "disagree": 0}, "mean_difference": -4.8, "mean_absolute_difference_as_percent_of_the_mean_size": 1.4, "mean_absolute_difference_in_changes_between_members_as_percent_of_their_mean_size": 1.9}, "PBEsol against r²SCAN+rVV10": {"on_each_member's_sign": {"agree": 5, "disagree": 0}, "on_each_pair's_order": {"agree": 10, "disagree": 0}, "mean_difference": -19.6, "mean_absolute_difference_as_percent_of_the_mean_size": 5.6, "mean_absolute_difference_in_changes_between_members_as_percent_of_their_mean_size": 4.8}, "LDA against r²SCAN+rVV10": {"on_each_member's_sign": {"agree": 5, "disagree": 0}, "on_each_pair's_order": {"agree": 10, "disagree": 0}, "mean_difference": 4.0, "mean_absolute_difference_as_percent_of_the_mean_size": 1.1, "mean_absolute_difference_in_changes_between_members_as_percent_of_their_mean_size": 5.2}, "HSE06 against r²SCAN+rVV10": {"on_each_member's_sign": {"agree": 5, "disagree": 0}, "on_each_pair's_order": {"agree": 10, "disagree": 0}, "mean_difference": -1.8, "mean_absolute_difference_as_percent_of_the_mean_size": 0.7, "mean_absolute_difference_in_changes_between_members_as_percent_of_their_mean_size": 6.3}}}]}